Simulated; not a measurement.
{"formula": "Ca2Si", "space_group": "Pnma", "property": "point defect", "of": {"defect": "Si vacancy"}, "method": {"name": "DD-RSH-CAM supercell at one k-point, with the atoms held where r²SCAN left them after a search in PBEsol, and corrected for its size", "program": "VASP 6.6.1, with our DFT code for the band gap and the permittivities, our DFT code for the step to the valence-band top, and pydefect 0.10.1 for the correction", "known_error": "Seven anion vacancies' levels were 0.2 eV from measured ones on average. Any check of this hybrid's levels against measurement, here or in the notes, used r²SCAN's step from the supercell's highest filled level to the valence-band top. None was repeated with the hybrid's own step, which is used here. That step is calculated in our DFT code, and is taken to be the same in VASP."}, "notes": ["Those differ slightly, which adds to the error of any difference between the runs, and can by itself fail a check."], "caution": "Some of these results are doubtful; see the notes after them.", "values": {"host_band_gap_eV": 0.67, "stable_charges": [2, 1, 0], "further_charges_may_be_stable": true, "transition_levels": [{"charges": "+2/+1", "above_valence_band_eV": 0.48, "below_conduction_band_eV": 0.2}, {"charges": "+1/0", "above_valence_band_eV": null, "below_conduction_band_eV": null}]}, "structure": {"cell": {"a": 7.619, "b": 4.815, "c": 9.007}, "sites": [["Ca", "4c", 0.0194, 0.25, 0.1776], ["Ca", "4c", 0.1537, 0.25, 0.5751], ["Si", "4c", 0.2534, 0.25, 0.8958]], "relaxed_in": "r²SCAN", "starting_structure": "a calculated one from the Materials Project"}, "ground_state": {"method": "r²SCAN", "program": "our DFT code", "energy_above_hull_meV_per_atom": 0, "magnetic_order": "none"}, "notes_on_the_results": {"notes": ["Charges from +4 to 0 were calculated, in a supercell of 48 atoms whose images lie 11.8 Å apart. There, at one mean-value k-point, away from Γ, VASP relaxed eleven defect structures with PBEsol, and then, with r²SCAN, the best at each charge that the defect held. A relaxation stops, often at its first step in the second functional, once it is predicted to gain under 4 meV more in the first or 8 meV in the second, and that gain is counted. One that runs out of steps may have up to 50 meV left. The size correction (after Kumagai and Oba) uses a static permittivity of 23 to 27 by axis, from our DFT code's perturbation theory with r²SCAN. That functional gives this crystal a direct gap of only 0.54 eV, so the permittivity is a rough one, from a coarse k-mesh that avoids the points of high symmetry.", "VASP then ran DD-RSH-CAM on four of the defect's structures and on the perfect cell, with the atoms held. Those are the states that were stable in r²SCAN or might become so, and the hybrid hasn't tested any other charge. The valence-band top is the perfect cell's highest level, moved by DD-RSH-CAM's own step from its k-point to the true top, and the gap of 0.7 eV is DD-RSH-CAM's by our DFT code. The step from the perfect cell's highest filled level to the valence-band top is 0.16 eV, by two DD-RSH-CAM runs in our DFT code on r²SCAN's structures: the perfect supercell at its one k-point, and the crystal's own cell on a k-mesh. Having only one k-point shifts that level, usually downwards through the exact exchange, and counting the step from it cancels that error. DD-RSH-CAM's share of exact exchange falls from 100% at short range to 8% at long range, which is the inverse of the crystal's electronic permittivity, and is half way between at 0.4 Å.", "As the Fermi level rises through the gap, the defect's charge goes from +2 to +1, then 0. (+2/+1) lies 0.48 eV above the valence-band top and 0.20 eV below the conduction-band bottom. (+1/0) isn't settled: at a charge of 0, a further electron may well be held like the one before it, but this method can't show by how much. It isn't known whether the defect can turn negative.", "Counting from the valence-band top, the study from r²SCAN's energies, in HSE06's gap of 0.7 eV, has (+2/+1) at 0.41 eV; (+1/0) at 0.71 eV. That puts (+2/+1) 0.30 eV and (+1/0) 0.00 eV below HSE06's conduction-band bottom.", "At a charge of +2, its 9 nearest Ca (at first 2.98 to 3.56 Å away) move by up to 0.2 Å outwards and 0.1 Å inwards. At a charge of +1, with one unpaired electron and 66% of the atoms' spin on five Ca, its 9 nearest Ca (at first 2.98 to 3.56 Å away) move by up to 0.2 Å outwards and 0.2 Å inwards.", "These further numbers aren't settled. By DD-RSH-CAM's own states, at +3, +2, +1 and 0, (+1/0) lies 0.01 eV inside the conduction band. The energy of so spread an electron depends on the cell. At its one k-point, the perfect crystal's lowest empty level lies 0.42 eV above the conduction-band bottom, and the electron gains up to 0.14 eV by exchange with itself.", "The remaining notes are on the crystal's structure and ground state.", "At its size, the gap in r²SCAN is typically 20 to 40% too narrow, by our tests, and can be under half the real one."]}, "run_times": {"this_property": ["Our DFT code, r²SCAN DFPT permittivity and Born charges with their ground state (12 atoms, 120 k-points, further k-points of its own for the field's response): 69 s on 16 vCPUs (AMD EPYC).", "Our DFT code, RPA@r²SCAN dielectric matrix at one q-point with its ground state (12 atoms, 2 k-points, 1,378 empty bands, 150 eV screening cutoff): 30 s on 16 vCPUs (AMD EPYC).", "Our DFT code, DD-RSH-CAM single point (12 atoms, 54 k-points): 99 s on 16 vCPUs (AMD EPYC).", "Our DFT code, DD-RSH-CAM's screened stand-in single point with band energies (12 atoms, 54 k-points, bands at 2 k-points): 1.9 min on 16 vCPUs (AMD EPYC).", "Our DFT code, r²SCAN single point (12 atoms, 45 k-points): 7 s on 4 vCPUs (AMD EPYC).", "Our DFT code, HSE06 single point with band energies (12 atoms, 54 k-points, bands at 2 k-points): 88 s on 16 vCPUs (AMD EPYC).", "Our DFT code, r²SCAN single point with band energies (12 atoms, 72 k-points, bands at 4 k-points): 14 s on 4 vCPUs (AMD EPYC).", "Our DFT code, r²SCAN DFPT permittivity and Born charges with their ground state (12 atoms, 45 k-points): 2.3 min on 16 vCPUs (AMD EPYC).", "Our DFT code, r²SCAN DFPT Γ-point phonons with their ground state (12 atoms, 45 k-points): 6.8 min on 16 vCPUs (AMD EPYC).", "pydefect, finite-size charge corrections, 15 runs: 2 s each on 4 vCPUs, summing to 30 s.", "Our DFT code, DD-RSH-CAM single point of the perfect supercell for the step to the valence-band top (48 atoms, 1 k-point): 30 s on 16 vCPUs (Intel Xeon).", "Our DFT code, DD-RSH-CAM single point with band edges for the step to the valence-band top (12 atoms, 60 k-points): 29 s on 16 vCPUs (Intel Xeon).", "Its runs, timed or not, include those on the perfect crystal, and the semilocal search for the defect's structures."]}}